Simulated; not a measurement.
{"formula": "La5Pb3Sb", "space_group": "P6_3/mcm", "property": "plasma frequency and Fermi velocity", "method": {"name": "r²SCAN", "program": "The DFT code and BoltzTraP2 26.3.1", "known_error": "In our tests on 28 metals, its plasma frequencies missed the measured ones by 13% in the median and were mostly too high, most of all in the magnets Fe and FeSn, at 1.7 and 2.6 times the measured."}, "notes": ["BoltzTraP2 interpolated the bands from 520 irreducible k-points. The sums over the Fermi surface are at 300 K, without spin–orbit coupling. The plasma frequency is Drude's, unscreened. All electrons are taken to have one mean free path λ, which isn't calculated. Correlations that make electrons heavier are left out."], "caution": "Some of these results are doubtful; see the notes after them.", "structure": {"cell": {"a": 9.843, "c": 7.365}, "sites": [["La", "4d", "1/3", "2/3", 0], ["La", "6g", 0.257, 0, 0.25], ["Pb", "6g", 0.6052, 0, 0.25], ["Sb", "2b", 0, 0, 0]], "relaxed_in": "r²SCAN", "starting_structure": "a calculated one from the Materials Project"}, "values": {"plasma_frequency_eV": 0.75, "rms_fermi_velocity_1e5_m_per_s": 1.73, "resistivity_times_mean_free_path_1e-16_ohm_m2": 166, "lowest_plasma_frequency_eV": 0.66, "highest_plasma_frequency_eV": 0.9, "resistivity_times_mean_free_path_along_best_axis_1e-16_ohm_m2": 130, "resistivity_times_mean_free_path_along_worst_axis_1e-16_ohm_m2": 193}, "ground_state": {"method": "r²SCAN", "program": "dft", "energy_above_hull_meV_per_atom": 76, "magnetic_order": "none"}, "notes_on_the_results": {"notes": ["The plasma frequency is 0.66 eV in the ab plane and 0.90 along c, with a root mean square of 0.75. On their own k-mesh, these sums have 0.25 states per eV and atom at the Fermi level.", "The resistivity times λ is 193 × 10⁻¹⁶ Ω m² in the ab plane and 130 along c, with a harmonic mean of 166.", "In this method it has few carriers, whose number rests on a slight overlap of the bands, so these figures are only rough."]}, "run_times": {"this_property": ["r²SCAN single point with band energies, 9 runs (18 atoms, 96 k-points): from 15 s (bands at 20 k-points) to 1.7 min (bands at 520 k-points) on 16 vCPUs (AMD EPYC), summing to 9.4 min.", "BoltzTraP2, band interpolation and Boltzmann transport, 5 runs (18 atoms, 13 bands): from 2 s (40 irreducible k-points) to 7 s (520 irreducible k-points) on 4 vCPUs (Intel Xeon), summing to 18 s.", "Together these used 2.5 vCPU-hours."]}}